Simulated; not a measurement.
{"formula": "Co2Rh5Ir2", "space_group": "C2/m", "property": "altermagnetism and spin splitting", "method": {"name": "r²SCAN", "program": "dft", "known_error": "Its classing of a given order agreed with a second analysis for all 137 antiferromagnets in our tests, so it is as sure as the calculated order and structure."}, "notes": ["The values leave out spin–orbit coupling.", "The remaining notes are on the crystal's structure and ground state.", "r²SCAN puts the magnetic metals Cr, Fe and Co too low in energy beside many of their compounds, so one that has been made can seem unstable, most of all where that element is among its competing phases.", "r²SCAN can give a metal moments that are too large, or that the real one lacks, and can choose the wrong order."], "values": {"is_altermagnet": false, "largest_spin_moment_within_a_sphere_μB": 2.06}, "structure": {"cell": {"a": 11.286, "b": 3.765, "c": 5.947, "beta": 108.52}, "sites": [["Co", "4i", 0.4496, 0, 0.6641], ["Rh", "2a", 0, 0, 0], ["Rh", "4i", 0.2234, 0, 0.3325], ["Rh", "4i", 0.3366, 0, 0.0006], ["Ir", "4i", 0.1092, 0, 0.6601]], "relaxed_in": "r²SCAN", "starting_structure": "a calculated one from the Alexandria database"}, "ground_state": {"method": "r²SCAN", "program": "dft", "energy_above_hull_meV_per_atom": 52, "magnetic_order": "antiferromagnetic"}, "notes_on_the_results": {"notes": ["In the calculated order, spins are parallel out to 3.77 Å, and opposed in all of the Co–Co pairs at 3.79 Å and in none at 4.55 Å. The real crystal's pattern can be another.", "It isn't an altermagnet, since a translation takes one spin's atoms to the other's, which makes the two spins' bands the same at every k-point. None of the orders that were searched is one."]}}